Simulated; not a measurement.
{"formula": "K2Cu2GeBr6", "space_group": "C2/m", "property": "relaxed structure and formation energy", "method": {"name": "r²SCAN+rVV10", "program": "dft"}, "notes": ["A learned potential took the relaxation's first steps, and DFT finished it. No distortion of lower symmetry was looked for, except any that an order of spins or orbitals brings, so the crystal may be unstable against one.", "The hull is built from a list of measured and predicted phases of these elements, in the same method. Most of those were relaxed by a learned potential and then loosely by DFT, which in a few left the potential's cell as it was.", "In our tests the cohesive energies of 22 transition metals missed by 0.4 eV per atom on average, and a compound carries its elements' errors in proportion.", "A label such as Br1 counts that element's sites, in the structure's order.", "The formation energy is relative to bcc K, fcc Cu, diamond Ge and solid Br₂.", "Our list of phases has no other structure of this formula, so none was compared.", "r²SCAN binds monovalent Cu in halides too weakly against divalent Cu and the metal, by 0.3 to 0.5 eV for each Cu atom in our tests against measurement. So it makes the real CuCl, CuBr and CuI unstable, and halides with less Cu too stable.", "r²SCAN+rVV10 puts Cu's and Ag's filled d levels too high, so such a compound's gap is typically 1 to 2 eV too narrow, and can close."], "values": {"formation_energy_eV_per_atom": -0.954, "energy_above_hull_meV_per_atom": 71, "cohesive_energy_eV_per_atom": 3.05, "band_gap_eV": 1.59, "gap_is_direct": false, "least_direct_gap_eV": 1.74, "density_g_per_cm3": 3.88, "volume_Å3_per_atom": 29.47, "magnetic_order": "none", "dimensions_of_bonding": 3, "is_polar": false, "nearest_neighbours_Å": {"Cu–Br": 2.36, "Ge–Br": 2.78, "K–Br": 3.23}, "neighbours": {"K": "7 Br (5 at 3.23 to 3.37 and 2 at 3.94 Å) and 1 Cu at 3.87 Å [3 more Br at 4.25 to 4.37 Å]", "Cu": "3 Br at 2.36 Å and 1 Cu at 2.56 Å [CuBr₃, with angles of 109 and 122°]", "Ge": "6 Br (2 at 2.78 and 4 at 2.79 Å) [GeBr₆ octahedron, angles 85 to 95°]", "Br1": "1 Cu at 2.36 Å, 1 Ge at 2.78 Å (Cu–Br–Ge 172°) and 3 K (1 at 3.23 and 2 at 3.94 Å)", "Br2": "1 Cu at 2.36 Å, 1 Ge at 2.79 Å (Cu–Br–Ge 129°) and 2 K at 3.30 and 3.37 Å"}, "lowest_mixture_of_other_formulas": [{"formula": "GeBr4", "space_group": "Pa-3", "share_of_atoms": 0.455, "formation_energy_eV_per_atom": -0.67, "structure_is_from": "the Materials Project"}, {"formula": "KBr", "space_group": "Fm-3m", "share_of_atoms": 0.364, "formation_energy_eV_per_atom": -1.979, "structure_is_from": "the Materials Project"}, {"formula": "Cu", "share_of_atoms": 0.182}], "energy_above_that_mixture_meV_per_atom": 71}, "structure": {"cell": {"a": 13.149, "b": 7.61, "c": 7.596, "beta": 121.46}, "sites": [["K", "4i", 0.2383, 0, 0.7101], ["Cu", "4i", 0.4518, 0, 0.3038], ["Ge", "2a", 0, 0, 0], ["Br", "4i", 0.2423, 0, 0.1388], ["Br", "8j", 0.0574, 0.247, 0.3105]], "relaxed_in": "r²SCAN+rVV10", "before_relaxation": {"source": "a calculated one from the Alexandria database", "space_group": "C2/m", "cell": {"a": 13.263, "b": 7.768, "c": 7.825, "beta": 120.92}, "sites": [["K", "4i", 0.2338, 0, 0.7051], ["Cu", "4i", 0.4528, 0, 0.3015], ["Ge", "2a", 0, 0, 0], ["Br", "4i", 0.2426, 0, 0.1334], ["Br", "8j", 0.0555, 0.2463, 0.3045]]}}, "notes_on_the_results": {"notes": ["Through its 3 Br, Cu shares corners with 3 Ge. Through its 6 Br, Ge shares corners with 6 Cu. That count leaves out K.", "No moments survive from a start with parallel spins.", "The band gap is indirect, from a point near k = (0, 0.34, 0.49) to the zone-boundary point k = (0, 0, 0.5). At their nearest, the two edges' k-points lie 0.28 Å⁻¹ apart. The least direct gap lies at a point near k = (0, 0.05, 0.5). Here k is in the reciprocal axes of the conventional cell."], "on_the_method": {"known_error": "On compounds with a large volume per atom in our tests, it missed measured formation enthalpies by 0.06 eV per atom and volumes by 1.7% on average. Its competing phases and elements may have used any of our builds. Put on one zero, their energies agreed within 0.13 meV per atom in nine of ten, but about one magnetic run in fifty ended in another state."}}, "run_times": {"relaxation_and_ground_state": ["The learned potential PET-MAD, first guess at the structure, which DFT may not use (11 atoms): 11 s on 4 vCPUs (AMD EPYC).", "r²SCAN+rVV10 single point (11 atoms, 3×3×3 k-mesh, spin-polarised): 11 s on 4 vCPUs (Intel Xeon).", "r²SCAN+rVV10 single point (11 atoms, 5×5×5 k-mesh): 10 s on 16 vCPUs (Intel Xeon).", "r²SCAN+rVV10 relaxation (11 atoms, 3×3×3 k-mesh, 5 steps): 7 s on 16 vCPUs (Intel Xeon).", "r²SCAN+rVV10 single point with band energies, 2 runs (11 atoms, 3×3×3 k-mesh): 8 s (bands at 76 k-points) and 10 s (bands at 43 k-points) on 16 vCPUs (Intel Xeon).", "r²SCAN+rVV10 single point with band energies, 3 runs (11 atoms, 3×3×3 k-mesh): from 10 s (bands at 23 k-points) to 12 s (bands at 8 k-points) on 4 vCPUs (Intel Xeon), summing to 34 s.", "Together these used 13 vCPU-minutes."]}}